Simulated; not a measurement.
{"formula": "Sc3CrO6", "space_group": "R-3", "property": "relaxed structure and ground state", "method": {"name": "PBE+D3", "program": "dft", "in_general": "The crystal is relaxed with density functional theory in a plane-wave PAW code, using PBE+D3, with spin. That is PBE, a GGA functional, with the D3(BJ) correction for dispersion forces. DFT starts from a learned potential's guess (PET-MAD or PET-OMat) where that lies near the starting structure, and from the starting structure too where the guess goes far. A few collinear magnetic orders are tried wherever a moment survives, and the relaxation keeps the starting symmetry unless such an order lowers it. All this is at 0 K, for perfectly ordered crystals, without zero-point energy, spin–orbit coupling or a Hubbard U."}, "structure": {"cell": {"a": 8.773, "c": 10.194}, "sites": [["Sc", "18f", 0.043, 0.2674, 0.2044], ["Cr", "3a", 0, 0, 0], ["Cr", "3b", 0, 0, 0.5], ["O", "18f", 0.0242, 0.2082, 0.4005], ["O", "18f", 0.0276, 0.1869, 0.8787]], "relaxed_in": "PBE+D3", "starting_structure": "a calculated one from the Alexandria database", "before_relaxation": {"space_group": "R-3", "cell": {"a": 8.86, "c": 10.345}, "sites": [["Sc", "18f", 0.0423, 0.267, 0.2058], ["Cr", "3a", 0, 0, 0], ["Cr", "3b", 0, 0, 0.5], ["O", "18f", 0.025, 0.2104, 0.4011], ["O", "18f", 0.0273, 0.1868, 0.8772]]}}, "values": {"volume_Å3_per_atom": 11.32, "density_g_per_cm3": 4.15, "formation_energy_eV_per_atom": -3.218, "band_gap_eV": 2.09, "least_direct_gap_eV": 2.12, "magnetic_order": "antiferromagnetic", "net_spin_moment_μB_per_formula_unit": 0.0, "largest_atomic_spin_moment_μB": 2.37}, "notes_on_the_results": {"notes": ["Relaxed Sc₃CrO₆: space group R-3, 20 atoms in the primitive cell, 11.32 Å³ per atom, 4.15 g/cm³", "Neighbours: Sc has 6 O at 2.05 to 2.18 Å. Cr1 has 6 O at 1.97 Å [CrO₆ octahedron, angles 85 to 95°]. Cr2 has 6 O at 2.01 Å [CrO₆ octahedron, angles 83 to 97°]. O1 has 1 Cr at 2.01 Å and 3 Sc (1 at 2.05, 1 at 2.16 and 1 at 2.18 Å). O2 has 1 Cr at 1.97 Å and 3 Sc (1 at 2.09, 1 at 2.10 and 1 at 2.14 Å). The shortest Sc–Cr distance is 3.02 Å and Sc–Sc 3.23 Å.", "Formation energy: −3.218 eV per atom, from hcp Sc (space group P6_3/mmc), antiferromagnetic bcc Cr (space group Im-3m) and O₂ molecules.", "Magnetism: antiferromagnetic, with no net moment. Spins are opposed in half of the Cr1–Cr2 pairs at 5.10 Å and in half at 5.34 Å. The spins form (001) layers 1.7 Å apart, two up and two down. The moments within atomic spheres, whose radii are about 0.4 of each atom's shortest bond and so grow with it, are Cr1 ±2.29, Cr2 ±2.37 μB.", "This is the lowest state found from eight collinear starts. On the structure relaxed from parallel spins, rougher runs with fewer k-points give the states these energies in meV per Cr, by the share of pairs that are opposed: this order (half of Cr1–Cr2 at 5.10 Å, half at 5.34 Å, all of Cr1–Cr1 at 6.10 Å and all of Cr2–Cr2 at 6.10 Å), −1.8; none of Cr1–Cr2 at 5.10 Å, 2/3 at 5.34 Å, 2/3 of Cr1–Cr1 at 6.10 Å and 2/3 of Cr2–Cr2 at 6.10 Å, −1.2; all of Cr1–Cr2 at 5.10 Å, 1/3 at 5.34 Å, 2/3 of Cr1–Cr1 at 6.10 Å and 2/3 of Cr2–Cr2 at 6.10 Å, −1.0; parallel, 0. With the full k-points, and relaxed only where that promised a gain, this state lies 1.7 meV per Cr below parallel spins. Relaxing this order promised next to no gain, so its structure is the one to which the parallel start relaxed. The list leaves out further states, from −0.9 up.", "Band gap (PBE+D3): 2.09 eV, indirect. The least direct gap is 2.12 eV. That is in the zone of the magnetic cell, which is twice as large as the crystal's primitive cell and folds its bands."]}, "run_times": {"this_calculation": ["The learned potential PET-OMat, first guess at the structure, which DFT may not use (20 atoms): 12 s on 4 vCPUs (AMD EPYC).", "PBE+D3 single point, 5 runs: from 6 s (20 atoms, 32 k-points, spin-polarised, light settings) to 14 s (20 atoms, 54 k-points, spin-polarised) on 4 vCPUs, summing to 48 s.", "PBE+D3 single point, 10 runs (spin-polarised): from 5 s (20 atoms, 196 k-points) to 64 s (80 atoms, 54 k-points) on 16 vCPUs, summing to 3.8 min.", "PBE+D3 relaxation (20 atoms, 54 k-points, spin-polarised, 5 steps): 21 s on 16 vCPUs (AMD EPYC).", "PBE+D3 single point with band energies, 2 runs (40 atoms, 108 k-points, spin-polarised): 35 s (bands at 44 k-points) and 39 s (bands at 43 k-points) on 16 vCPUs (AMD EPYC).", "s-dftd3, D3 dispersion energies at several volumes (20 atoms): 1 s on 4 vCPUs (AMD EPYC).", "Together these used 90 vCPU-minutes."]}}